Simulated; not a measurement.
{"formula": "C6H6N2O8U", "space_group": "Pc", "property": "lattice thermal conductivity", "of": {"temperature_K": 300}, "method": {"name": "the phonons' Boltzmann equation with three-phonon, four-phonon and isotope scattering, and wave-like tunnelling between branches, on forces from r²SCAN+rVV10", "program": "The DFT code, phono3py 4.13 and FourPhonon 1.3, with our own scripts for the force constants", "known_error": "In our tests near 300 K, some in PBEsol, crystals that were too anharmonic for this method or had imaginary modes came out at 0.3 to 4 times the measured value."}, "notes": ["Wavevectors q are in the reciprocal axes of the conventional cell.", "The vibrations are calculated without spin–orbit coupling, which can shift them with such heavy atoms.", "The remaining notes are on the crystal's structure and ground state.", "Where empty 5f levels set the gap, that in r²SCAN+rVV10 can be far narrower than a hybrid functional's, and we haven't tested it against measurement.", "With spin–orbit coupling a gap in r²SCAN+rVV10 is usually too narrow, so it needn't be nearer the real one than the gap without."], "caution": "Some of these results are doubtful; see the notes after them.", "structure": {"cell": {"a": 5.319, "b": 6.225, "c": 14.466, "beta": 99.02}, "sites": [["U", "2a", -0.0072, 0.1988, -0.0005], ["C", "2a", 0.0677, 0.3045, 0.7827], ["C", "2a", 0.2048, 0.0953, 0.7915], ["C", "2a", 0.3156, 0.2068, 0.3775], ["C", "2a", 0.3531, 0.03, 0.7255], ["C", "2a", 0.3682, 0.1529, 0.6362], ["C", "2a", 0.4705, 0.2688, 0.3129], ["O", "2a", 0.0914, 0.4183, 0.7144], ["O", "2a", 0.1843, 0.1156, 0.5686], ["O", "2a", 0.2867, 0.3362, 0.0294], ["O", "2a", 0.5549, 0.2661, 0.6334], ["O", "2a", 0.7014, 0.0598, 0.9692], ["O", "2a", 0.8161, 0.4405, 0.5113], ["O", "2a", 0.8933, 0.231, 0.1522], ["O", "2a", 0.9436, 0.351, 0.8484], ["N", "2a", 0.1886, 0.0219, 0.3678], ["N", "2a", 0.4916, 0.1491, 0.2383], ["H", "2a", 0.3037, 0.3021, 0.4392], ["H", "2a", 0.5853, 0.4136, 0.3231], ["H", "2a", 0.6852, 0.4015, 0.55], ["H", "2a", 0.7295, 0.1981, 0.1754], ["H", "2a", 0.9512, 0.3361, 0.531], ["H", "2a", 0.9616, 0.3675, 0.1844]], "relaxed_in": "r²SCAN+rVV10", "starting_structure": "a measured one from the Crystallography Open Database"}, "values": {"conductivity_W_per_m_K": null}, "ground_state": {"method": "r²SCAN+rVV10", "program": "dft", "energy_above_hull_meV_per_atom": 168, "magnetic_order": "none"}, "notes_on_the_results": {"notes": ["The conductivity isn't settled, since the calculation gives its phonons a mean width of 11.3% of their frequencies, which is too wide for the method, whose limit is 8%. That width may be the method's error, since the crystal has stiff bonds, with phonons up to 3521 cm⁻¹, and where such bonds swing, as in a molecular ion, this method can overstate four-phonon scattering. Without four-phonon scattering, whose calculated rates are unsure once they are so high, the mean width would be 2.9%. The fitted force constants give no imaginary phonon.", "Much of the heat would pass by tunnelling between modes, which this method overestimates in a crystal of weakly bound layers, chains or molecules. The solution itself came to 0.93 W/(m K), as a mean over directions. That and the figures below may be far off, and count as no values. In our tests, crystals that were too anharmonic mostly came out at 0.4 to 0.9 times their measured conductivities, but CuI at 4 times. The force constants were fitted to the forces in 142 randomly displaced supercells, with Born charges found by perturbation theory with r²SCAN.", "By direction, the solution came to 0.96 W/(m K) along a, 0.96 along b and 0.95 along c, and its principal values are 0.70, 0.96 and 1.14. The lowest lies 40° from the normal to a and b. The lowest isn't settled, since much of it is tunnelling between modes, which this method overestimates across weakly bound layers or chains. The middle principal value, 0.96, may be too high, since 69% of it is tunnelling between modes, which this method overestimates across weakly bound chains or molecules.", "The heat capacity is 1.95 MJ/(m³ K). In displacements as large as classical thermal motion's, the cubic forces are 14% of the harmonic ones. The strongest bonds set that figure, which says little of a loosely held atom. Over all the modes, most of which carry little heat, the phonons' widths are on average 11.3% of their frequencies, and would be 2.9% without four-phonon scattering. Four-phonon collisions make 46% of the scattering of those that carry the heat.", "Half of the heat is carried by phonons below 29 cm⁻¹, and nine tenths below 103, in a spectrum that reaches 3521 and whose widest gap runs from 1697 to 2864. Half is carried by free paths of over 12 nm, in modes that hold 0.34% of the heat capacity. Half is carried by phonons that are faster than 1.9 km/s, and half by those that live longer than 6.3 ps. These medians follow whichever modes still carry the heat, so more scattering can raise them.", "By frequency, in steps of 25 cm⁻¹ from zero, the shares of the heat are 38, 45, 6, 1, 1, 1, 1, 1, 0 and 1%, with 5% above 250. By branch, counted from the lowest at each wavevector, the first 6 carry 27, 21, 23, 3, 10 and 4%, and the other 132 together 12%.", "These are the 8 modes with the largest shares of the heat on this mesh of 105 wavevectors, each with its number of equivalent wavevectors, its frequency, speed and lifetime, and their joint share: branch 3 at q = (1/7, 0, 0), ×2, 27 cm⁻¹, 2.9 km/s, 14 ps, 10.0%; branch 2 at q = (1/7, 0, 0), ×2, 19 cm⁻¹, 2.2 km/s, 15 ps, 6.3%; branch 5 at q = (0, 0, 1/3), ×2, 37 cm⁻¹, 3.4 km/s, 6.5 ps, 5.6%; branch 2 at q = (0, 0, 1/3), ×2, 17 cm⁻¹, 1.9 km/s, 18 ps, 5.0%; branch 3 at q = (0, 1/5, 0), ×2, 35 cm⁻¹, 2.5 km/s, 6.5 ps, 4.6%; branch 1 at q = (1/7, 0, −1/3), ×2, 20 cm⁻¹, 1.9 km/s, 14 ps, 4.3%; branch 1 at q = (1/7, 0, 1/3), ×2, 23 cm⁻¹, 2.4 km/s, 10 ps, 4.1%; branch 1 at q = (1/7, 0, 0), ×2, 18 cm⁻¹, 1.9 km/s, 13 ps, 3.8%. The modes nearest Γ also stand for the longer waves that the mesh misses, so their shares, and those of the lowest frequencies, depend on the mesh. The four-phonon rates are sampled at random, so the lifetime and share of a mode that is scattered mostly that way can be far off.", "It would be 49% higher without four-phonon scattering, the same with one isotope of each element, and the same by relaxation times, which treat every collision as resisting the flow. Tunnelling between modes gives 63% of it, or 0.59 W/(m K), which is left out of the shares of the heat above. Our own correction for the longest sound waves, which phono3py's mesh samples poorly, gives 9% of the conductivity. In grains of 100 nm, whose walls scatter every phonon, it is 0.88 W/(m K), or 95% as much. That includes 0.59 W/(m K) of tunnelling, which was calculated again with the walls' scattering added to the modes' widths. Of the heat in those grains, tunnelling aside, half is carried below 32 cm⁻¹ and nine tenths below 131, and the lowest three branches carry 68%. Tunnelling isn't calculated again for the mean values without four-phonon scattering and with one isotope of each element, but is held at 0.59 W/(m K).", "By the fitted force constants, the lowest optical mode at Γ is 36 cm⁻¹, with 65% of its kinetic energy on U and 26% on O; and the lowest mode of the waves that double the cell, at q = (0, 0, 1/2), is 21 cm⁻¹, with 53% of its kinetic energy on U, 28% on O and 13% on C. Under 40 cm⁻¹ the fit can be off by tens of cm⁻¹, and can hide a weak instability. A mode can be low because its atoms are heavy, so these shares needn't show which atom is held most loosely.", "At 300 K its phonons are strongly damped. Heat then also shifts their frequencies, which is left out, and can change the value by a third or more. The widths and the four-phonon share may be too high, and the conductivity too low, since the crystal has stiff bonds, with phonons up to 3521 cm⁻¹, and where such bonds swing, as in a molecular ion, this method can overstate four-phonon scattering. Hydrogen's zero-point motion is large, and its effect on the force constants is left out. In our test, r²SCAN gave LiH 1.5 times its measured conductivity, and NaH 3 times a pressed pellet's.", "In its harmonic spectrum, by frozen waves, a mode at Γ or on the zone's boundary is too soft, beside the calculation's noise, to be sure of its frequency or that it's real."]}, "run_times": {"this_property": ["Drawing of randomly displaced supercells: 9 s on 4 vCPUs (AMD EPYC).", "r²SCAN+rVV10 single point, 146 runs: from 9 s (138 atoms, 2 k-points) to 64 s (184 atoms, 2 k-points) on 16 vCPUs, summing to 53 min.", "r²SCAN DFPT permittivity and Born charges with their ground state (46 atoms, 40 k-points, 96-point k-mesh for the field's response in a reduced basis): 9.4 min on 16 vCPUs (Intel Xeon).", "phono3py and FourPhonon, phonon Boltzmann transport with three-phonon scattering and randomly sampled four-phonon processes, after a fit of force constants to given forces (46 atoms, 105 three-phonon q-points): 95 min on 16 vCPUs (Intel Xeon).", "Together these used 42 vCPU-hours."]}}